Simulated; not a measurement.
{"material": "amorphous SiO₂/largely crystalline HfO₂ with an oxide layer of 50% Ra and 50% Zr, at 10.9×10¹⁴ cations/cm²", "family": "thinner and thicker dipole layers between amorphous silica and largely crystalline hafnia", "design": {"dopant": "Ra", "codopant": "Zr", "share": 50, "cations": 12}, "added_cations_1e14_per_cm2": {"Ra": 5.44, "Zr": 5.44}, "method": "Learned potentials made this structure. NEP89 quenched the two films, and PET-MAD relaxed them, and then, with every mass set to 25 u, melted the middle of the stack at 5000 K, held it at 3200 K for 4.5 ps, cooled it to 1400 K in 9 ps and then to 100 K, and relaxed it. r²SCAN at 500 eV (PAW, Γ point, dipole correction) then relaxed it for up to 12 steps, towards 0.12 eV/Å. Atoms tagged 0 stayed where the potentials put them, and those tagged 2 moved as one body. The undoped stacks' and crystalline oxides' values were calculated beforehand in the DFT code, with the same PAW files. A threshold shift is the vacuum step of a blank, which is the same stack with a layer of HfO₂, less this stack's. The blank's layer has as many cations as this one. What HSE06 adds to the blank is taken from a blank with eight. No cell was tested for whether bonds still join the silica to the hafnia.", "check_against_measurements": "At this dose the method failed its check. With La, Al and Y, mean shifts from the blank were 0.37 V off, where predicting no shift gives 0.29, though the three came out in the measured order. From the stack with no layer, which wasn't the check's zero, they were 0.20 V off. The measured values were interpolated or scaled from other doses, and the other elements and quantities are unchecked at this one. No measured shift was compared for Ra. No measured shift was compared for Zr.", "limits": "There is no silicon channel, gate metal or fixed charge, and the layer was put at the interface by hand. The potentials have no explicit long-range electrostatics. PET-MAD's energies favour large dipoles more than r²SCAN's do, so it probably exaggerates differences between layers. The slab's free faces can set its gap. The melt's height is fixed by an assumed volume for each oxide, which the added thickness mostly repeats.", "note": "This is one small glass. Its step scatters from glass to glass by 0.6 to 1.2 V, depending on the layer, so only the mean of many is a prediction. A state's shares are as the DFT code divides it among the atoms, and another division would give other shares.", "zero_of_the_shifts": "The blank only adds HfO₂ to HfO₂, which should shift nothing, yet its vacuum step lies 0.41 ± 0.05 V from that of the stack with no layer, for an unknown cause. So the zero of these shifts is unsure by about that much, and those from the blank were mostly more negative than the measured ones.", "threshold_shift_of_all_cells_V": {"mean": -0.946, "standard_error": 0.072, "cells": 127, "mean_from_the_stack_with_no_layer": -0.534}, "r2SCAN": {"vacuum_step_hafnia_less_silica_eV": -1.965, "slab_gap_eV": 3.917, "highest_filled_state_shares": {"O": 0.95, "Si": 0.0, "Hf": 0.02, "Zr": 0.01, "Ra": 0.02}, "lowest_empty_state_shares": {"O": 0.4, "Si": 0.0, "Hf": 0.59, "Zr": 0.0, "Ra": 0.01}, "threshold_shift_V": 0.136, "largest_force_left_eV_per_angstrom": 0.582, "dopants": {"Ra": {"effective_coordination_number": 6.74, "oxygen_bond_angstrom": 2.825, "share_of_its_oxygens_on_Si": 0.22, "share_of_its_oxygens_on_Hf": 0.72}, "Zr": {"effective_coordination_number": 4.74, "oxygen_bond_angstrom": 2.054, "share_of_its_oxygens_on_Si": 0.42, "share_of_its_oxygens_on_Hf": 0.46}}, "Si_O_Si_bridges": 44, "oxygens_on_one_Si": 9, "O_O_bonds": 0}, "structure_from_the_learned_potentials": {"cell_angstrom": [10.5, 10.5, 31.0], "elements": "O Si O O O O Si O O O Si O O O Si O O Si O Si O Si O O O Si O Si Si O Si Si O O O O Si O O O O O Si O O O O O Si Si Si Si O O O O O O O O Si O O Si Si Si O O Si O Si O O Hf O Hf Hf Hf Hf O Hf O Hf Hf O O Hf O Hf O Hf O Hf O O Hf O O O Hf O Hf O O O O O O O O O O Hf O O O O O O O O O O O Hf Hf Hf O Hf O O Hf O O O O Hf O Hf O Hf O O O Zr Zr O O Ra Zr O Zr Ra Ra Ra O O Zr O Zr O O Ra O O O O O O O Ra O O O", "tags": "010100001001101001000101011101000010001111011110110101011011111010010011112211221221121212112222111112212221122121222111122212211112121112222121111111111111111111111111111111", "positions_angstrom": [[2.121, 7.28, 5.129], [6.633, 8.999, 9.797], [10.264, 1.556, 7.864], [2.808, 1.009, 14.406], [2.691, 8.242, 7.618], [8.355, 8.876, 6.683], [4.831, 10.38, 6.012], [0.05, 10.174, 5.903], [6.374, 1.957, 11.056], [6.27, 8.581, 8.251], [0.687, 0.964, 6.64], [1.784, 7.698, 12.149], [1.395, 2.453, 9.812], [10.127, 7.461, 5.5], [0.24, 8.169, 12.405], [0.096, 8.623, 7.916], [5.405, 4.219, 6.279], [4.556, 5.224, 9.933], [1.073, 3.748, 7.469], [0.381, 2.865, 8.623], [3.674, 9.359, 5.434], [9.236, 3.644, 10.617], [3.021, 3.514, 5.606], [8.191, 0.966, 12.108], [0.8, 4.905, 5.145], [6.872, 4.784, 12.007], [7.242, 6.189, 12.804], [6.812, 1.824, 12.748], [0.868, 6.426, 5.712], [5.511, 5.033, 11.216], [1.425, 3.586, 5.893], [3.498, 0.993, 8.235], [4.831, 1.484, 5.538], [4.603, 10.494, 7.605], [7.542, 10.35, 9.663], [6.742, 6.724, 6.522], [9.913, 8.779, 6.453], [4.023, 2.496, 7.837], [3.502, 1.129, 9.836], [3.622, 3.907, 9.937], [7.912, 8.858, 13.166], [9.586, 6.998, 12.265], [6.857, 8.356, 6.765], [3.624, 6.496, 10.374], [1.691, 5.205, 11.718], [10.039, 4.098, 9.308], [7.438, 7.865, 10.676], [1.055, 6.288, 7.331], [2.121, 6.562, 10.981], [7.993, 7.549, 12.191], [1.317, 7.613, 8.221], [2.472, 1.083, 12.828], [0.813, 2.128, 5.49], [0.878, 1.009, 12.695], [2.126, 0.716, 7.383], [3.264, 10.282, 12.201], [10.305, 2.22, 17.421], [6.137, 9.443, 5.769], [8.784, 2.188, 9.974], [1.244, 7.164, 9.761], [4.841, 9.903, 12.233], [9.992, 3.499, 12.018], [2.918, 2.433, 12.025], [5.452, 5.758, 6.892], [7.688, 1.186, 10.515], [3.242, 7.932, 6.101], [4.287, 6.706, 6.285], [5.376, 9.439, 10.779], [4.372, 2.923, 6.294], [5.309, 5.519, 8.499], [2.89, 2.558, 10.397], [10.194, 9.427, 11.581], [6.594, 2.312, 19.598], [2.57, 5.643, 21.232], [2.513, 3.358, 23.85], [4.264, 4.772, 24.336], [7.0, 9.007, 17.806], [9.577, 3.668, 21.747], [4.263, 10.019, 24.349], [6.018, 5.884, 24.056], [6.284, 3.002, 21.476], [9.512, 3.354, 23.854], [0.763, 4.769, 24.336], [2.614, 9.124, 21.417], [4.322, 9.93, 22.222], [2.513, 0.632, 24.053], [9.568, 0.566, 21.745], [4.262, 8.645, 25.821], [0.826, 3.557, 18.62], [7.76, 3.397, 25.809], [5.767, 6.121, 21.838], [0.666, 4.943, 22.153], [9.514, 2.103, 25.438], [2.513, 8.606, 23.866], [4.26, 3.4, 25.807], [0.764, 10.018, 24.349], [8.561, 7.975, 18.333], [5.936, 4.729, 20.474], [0.627, 9.777, 22.165], [2.053, 5.135, 16.183], [2.386, 0.6, 20.732], [7.765, 4.77, 24.339], [0.763, 6.204, 25.867], [7.848, 9.951, 22.191], [4.264, 0.961, 25.866], [6.011, 3.36, 23.852], [6.011, 8.607, 23.866], [1.598, 7.359, 21.153], [7.801, 4.772, 22.222], [0.764, 0.96, 25.868], [0.766, 3.398, 25.807], [10.243, 0.953, 15.111], [2.514, 7.351, 25.445], [4.29, 7.401, 21.478], [7.769, 6.204, 25.87], [9.513, 0.627, 24.058], [6.016, 0.632, 24.056], [0.572, 5.163, 17.594], [9.549, 3.579, 19.729], [4.516, 2.187, 21.59], [1.933, 7.47, 16.993], [9.515, 5.882, 24.052], [9.512, 8.603, 23.865], [4.264, 6.205, 25.865], [6.08, 9.237, 21.459], [7.762, 10.017, 24.351], [6.014, 2.108, 25.437], [9.492, 0.577, 19.817], [2.524, 2.226, 21.772], [8.165, 2.144, 21.793], [4.132, 4.856, 22.289], [2.514, 2.108, 25.435], [6.174, 9.811, 19.617], [2.512, 5.884, 24.051], [7.814, 3.209, 17.162], [3.223, 5.752, 19.381], [8.327, 1.906, 18.724], [7.764, 0.958, 25.871], [9.515, 7.35, 25.445], [0.764, 8.645, 25.821], [6.015, 7.353, 25.447], [0.382, 2.106, 22.003], [7.759, 8.644, 25.823], [3.847, 5.73, 16.593], [1.565, 1.745, 15.881], [8.822, 2.397, 15.654], [5.604, 0.69, 13.015], [0.175, 8.778, 13.955], [9.542, 7.343, 21.519], [3.493, 7.326, 18.228], [1.08, 5.986, 14.589], [9.735, 0.038, 13.218], [0.292, 9.442, 18.144], [4.237, 0.86, 18.528], [9.207, 6.624, 15.653], [1.914, 3.56, 14.74], [6.988, 7.494, 21.168], [0.756, 4.384, 13.317], [7.926, 0.419, 17.511], [6.473, 9.838, 14.739], [7.602, 8.659, 15.843], [7.967, 4.6, 10.846], [2.764, 8.685, 14.829], [5.389, 10.022, 16.325], [2.334, 3.184, 17.271], [9.595, 3.907, 14.746], [7.506, 1.32, 14.375], [2.186, 0.248, 16.922], [5.106, 8.853, 13.455], [6.817, 3.472, 13.032], [5.949, 4.908, 17.95], [2.991, 8.918, 19.408], [5.473, 7.599, 17.928], [2.085, 3.59, 20.345]]}, "structure_after_r2SCAN": {"cell_angstrom": [10.5, 10.5, 31.0], "elements": "O Si O O O O Si O O O Si O O O Si O O Si O Si O Si O O O Si O Si Si O Si Si O O O O Si O O O O O Si O O O O O Si Si Si Si O O O O O O O O Si O O Si Si Si O O Si O Si O O Hf O Hf Hf Hf Hf O Hf O Hf Hf O O Hf O Hf O Hf O Hf O O Hf O O O Hf O Hf O O O O O O O O O O Hf O O O O O O O O O O O Hf Hf Hf O Hf O O Hf O O O O Hf O Hf O Hf O O O Zr Zr O O Ra Zr O Zr Ra Ra Ra O O Zr O Zr O O Ra O O O O O O O Ra O O O", "tags": "010100001001101001000101011101000010001111011110110101011011111010010011112211221221121212112222111112212221122121222111122212211112121112222121111111111111111111111111111111", "positions_angstrom": [[2.121, 7.28, 5.129], [6.536, 8.984, 9.8], [10.264, 1.556, 7.864], [2.52, 0.921, 14.338], [2.691, 8.242, 7.618], [8.355, 8.876, 6.683], [4.831, 10.38, 6.012], [0.05, 10.174, 5.903], [6.081, 1.992, 10.997], [6.27, 8.581, 8.251], [0.687, 0.964, 6.64], [1.717, 7.59, 12.13], [1.373, 2.47, 9.818], [10.127, 7.461, 5.5], [0.19, 8.121, 12.327], [0.096, 8.623, 7.916], [5.405, 4.219, 6.279], [4.5, 5.215, 9.906], [1.073, 3.748, 7.469], [0.381, 2.865, 8.623], [3.674, 9.359, 5.434], [9.024, 3.634, 10.462], [3.021, 3.514, 5.606], [7.958, 1.032, 12.001], [0.8, 4.905, 5.145], [6.785, 4.831, 11.967], [7.162, 6.218, 12.79], [6.538, 1.826, 12.68], [0.868, 6.426, 5.712], [5.41, 5.121, 11.222], [1.425, 3.586, 5.893], [3.498, 0.993, 8.235], [4.831, 1.484, 5.538], [4.603, 10.494, 7.605], [7.35, 10.382, 9.651], [6.742, 6.724, 6.522], [9.913, 8.779, 6.453], [4.023, 2.496, 7.837], [3.467, 1.106, 9.824], [3.617, 3.865, 9.925], [7.889, 8.858, 13.118], [9.512, 6.951, 12.239], [6.857, 8.356, 6.765], [3.504, 6.446, 10.295], [1.517, 5.103, 11.57], [9.945, 4.058, 9.226], [7.388, 7.873, 10.647], [1.055, 6.288, 7.331], [2.013, 6.481, 10.933], [7.932, 7.55, 12.153], [1.317, 7.613, 8.221], [2.314, 0.995, 12.742], [0.813, 2.128, 5.49], [0.741, 0.968, 12.45], [2.126, 0.716, 7.383], [3.069, 10.172, 12.117], [9.615, 2.052, 17.181], [6.137, 9.443, 5.769], [8.408, 2.282, 9.757], [1.16, 7.165, 9.741], [4.648, 9.815, 12.161], [9.776, 3.345, 11.836], [2.888, 2.353, 12.022], [5.452, 5.758, 6.892], [7.405, 1.265, 10.43], [3.242, 7.932, 6.101], [4.287, 6.706, 6.285], [5.223, 9.335, 10.722], [4.372, 2.923, 6.294], [5.309, 5.519, 8.499], [2.871, 2.534, 10.409], [10.132, 9.304, 11.392], [5.849, 2.07, 19.099], [1.436, 5.259, 21.009], [1.445, 2.961, 23.538], [3.196, 4.375, 24.024], [6.169, 8.784, 17.653], [8.581, 3.275, 21.406], [3.195, 9.622, 24.038], [4.95, 5.487, 23.744], [5.357, 2.667, 20.874], [8.444, 2.958, 23.542], [-0.305, 4.373, 24.024], [1.518, 8.744, 21.11], [3.263, 9.433, 21.921], [1.445, 0.235, 23.742], [8.545, 0.211, 21.396], [3.194, 8.249, 25.509], [0.104, 3.501, 18.358], [6.691, 3.0, 25.497], [4.702, 5.674, 21.422], [-0.41, 4.582, 21.888], [8.446, 1.707, 25.126], [1.444, 8.209, 23.554], [3.192, 3.003, 25.495], [-0.304, 9.621, 24.038], [7.582, 7.627, 18.32], [4.874, 4.456, 19.931], [-0.427, 9.431, 21.876], [1.518, 4.975, 16.075], [1.342, 0.228, 20.438], [6.697, 4.373, 24.027], [-0.305, 5.807, 25.555], [6.828, 9.595, 21.912], [3.196, 0.564, 25.554], [4.942, 2.963, 23.54], [4.943, 8.21, 23.554], [0.503, 6.997, 21.095], [6.692, 4.367, 21.851], [-0.304, 0.563, 25.556], [-0.302, 3.002, 25.495], [9.792, 1.065, 14.734], [1.446, 6.954, 25.133], [3.152, 6.806, 20.771], [6.701, 5.807, 25.558], [8.445, 0.23, 23.746], [4.947, 0.236, 23.744], [-0.31, 4.86, 17.014], [8.719, 3.355, 19.403], [3.609, 1.8, 21.131], [1.335, 7.092, 16.827], [8.447, 5.485, 23.74], [8.443, 8.207, 23.553], [3.195, 5.808, 25.553], [5.101, 8.93, 21.165], [6.694, 9.621, 24.04], [4.946, 1.711, 25.125], [8.593, 0.32, 19.481], [1.573, 1.781, 21.526], [7.153, 1.784, 21.449], [3.095, 4.464, 21.978], [1.446, 1.712, 25.123], [5.342, 9.672, 19.429], [1.444, 5.487, 23.739], [7.193, 3.034, 16.727], [1.39, 5.266, 19.026], [7.624, 1.661, 18.211], [6.696, 0.562, 25.559], [8.447, 6.953, 25.133], [-0.304, 8.248, 25.509], [4.947, 6.956, 25.135], [-0.644, 1.728, 21.739], [6.691, 8.247, 25.511], [3.308, 5.322, 16.833], [1.079, 1.55, 15.662], [8.457, 2.597, 15.29], [5.366, 0.635, 12.888], [0.087, 8.827, 13.815], [8.451, 6.983, 21.117], [2.639, 6.864, 18.28], [0.904, 5.923, 14.384], [9.582, 0.008, 12.908], [-0.448, 9.266, 17.879], [3.364, 0.703, 18.365], [8.934, 6.755, 15.248], [1.415, 3.413, 14.597], [5.88, 7.157, 20.939], [0.438, 4.364, 13.149], [7.277, 0.07, 17.104], [6.136, 9.866, 14.768], [6.752, 8.245, 15.723], [7.861, 4.7, 10.774], [2.655, 8.523, 14.868], [4.813, 10.028, 16.131], [1.639, 2.914, 17.173], [9.153, 4.166, 14.376], [7.096, 1.396, 14.272], [1.467, -0.05, 16.642], [4.948, 8.794, 13.381], [6.662, 3.496, 12.944], [5.878, 5.193, 17.561], [1.863, 8.544, 19.17], [4.506, 7.593, 17.815], [1.099, 3.132, 20.232]]}, "run_times": ["melt and quench of 2 cells with the learned potential PET-MAD, 64 runs (174 atoms): 2,303 to 6,166 s each on 4 vCPUs (AMD EPYC, Intel Xeon).", "r²SCAN relaxation, 127 runs (174 atoms): 258 to 2,136 s each on 16 vCPUs (AMD EPYC, Intel Xeon).", "HSE06 single point, 4 runs (174 atoms): 678 to 1,135 s each on 16 vCPUs (AMD EPYC)."]}